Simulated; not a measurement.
{"formula": "Sr3Au4In4", "space_group": "Immm", "property": "Mössbauer parameters", "of": {"nucleus": "197Au"}, "method": {"name": "r²SCAN", "program": "dft", "known_error": "Those of linear gold(I) were 11 to 38% too small, and those of square-planar gold(III) up to 1.9 mm/s off, most of all where the measured one is near zero."}, "notes": ["Spin–orbit coupling is left out, which can move the gradients at and beside Au and In. In our tests it moved some heavy elements' by next to nothing, and Bi's in Bi₂Se₃ by over half.", "The line was fitted to shifts from −1.47 to +2.45 mm/s, so one outside that range may be further off."], "values": {"sites": {"Au1": {"isomer_shift_mm_per_s": null, "quadrupole_splitting_mm_per_s": -3.49, "Vzz_1e21_V_per_m2": -30.1, "asymmetry": 0.76, "Vzz_axis": "along c"}, "Au2": {"isomer_shift_mm_per_s": null, "quadrupole_splitting_mm_per_s": 1.62, "Vzz_1e21_V_per_m2": 14.1, "asymmetry": 0.74, "Vzz_axis": "along c"}}}, "structure": {"cell": {"a": 4.549, "b": 7.901, "c": 15.621}, "sites": [["Sr", "2a", 0, 0, 0], ["Sr", "4j", 0.5, 0, 0.3776], ["Au", "4h", 0, 0.1903, 0.5], ["Au", "4i", 0, 0, 0.2189], ["In", "8l", 0, 0.3037, 0.3278]], "relaxed_in": "r²SCAN", "starting_structure": "a calculated one from the Alexandria database"}, "ground_state": {"method": "r²SCAN", "program": "dft", "energy_above_hull_meV_per_atom": 0, "magnetic_order": "none"}, "notes_on_the_results": {"notes": ["The parameters are for atoms at rest. Velocities are for the γ ray of 77.3 keV. The splitting has the sign of eQVzz, for the ground level's tabulated quadrupole moment Q of +547 mb (Stone, IAEA, INDC(NDS)-0833, 2021). A site's number counts its element's sites in the structure's order.", "At Au1 the isomer shift comes out as +5.32 mm/s.", "At Au2 the isomer shift comes out as +3.78 mm/s.", "By Löwdin's projections in the DFT code, Au1's d orbitals hold 9.68 electrons, and dxy + dx²−y² − (dxz + dyz)/2 − dz² is +0.04, with z along the axis of Vzz; Au2's d orbitals hold 9.62 electrons, and dxy + dx²−y² − (dxz + dyz)/2 − dz² is −0.05, with z along the axis of Vzz. These counts move charge from anions to cations, so they compare only between sites with like neighbours, and to about 0.03 electron. A positive imbalance makes Vzz more positive, but uneven p orbitals, which aren't counted, often outweigh it.", "The isomer shift is against a source in Pt, from the density at the nucleus by a straight line that is fitted to the measured shifts of 12 sites. It misses those by nearly a fifth of their range, so the shift isn't given as a value."]}, "run_times": {"this_property": ["r²SCAN single point with electric field gradients (11 atoms, 648 k-points): 1.7 min on 4 vCPUs (Intel Xeon).", "r²SCAN single point with electric field gradients on a coarser k-mesh as a check (11 atoms, 384 k-points): 46 s on 4 vCPUs (Intel Xeon).", "r²SCAN single point (11 atoms, 384 k-points): 18 s on 16 vCPUs (AMD EPYC).", "Together these used 15 vCPU-minutes."]}}